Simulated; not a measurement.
{"formula": "ErFe2B2", "space_group": "I4/mmm", "property": "shifts of the vibrations at Γ with pressure", "method": {"name": "harmonic modes at Γ, from force constants by displacements in r²SCAN, in cells with 2% less and more volume, with the shape and atoms relaxed, in the same magnetic order", "program": "Our DFT code, with our own scripts for the modes and their slopes", "known_error": "In our only test on a metal, Sb, the slope was nearly twice the measured one, while in 14 insulators without moments, half of 62 measured slopes, all under 10 cm⁻¹ per GPa, were met within 0.4."}, "notes": ["A Grüneisen parameter is −d ln ν/d ln V, and a slope is that times the frequency over the bulk modulus, both at zero pressure and 0 K.", "In our tests, two codes' Grüneisen parameters differed by up to 0.15 for lines above 170 cm⁻¹, and mostly by up to 0.4 for those from 90 to 150, and none under 90 was compared. For a line near 90 cm⁻¹ that pressure softens fast, they were −5.9 and −4.4.", "In our tests on 20 non-magnetic metals in r²SCAN, 1.5 times the k-points along each axis changed the highest line's Grüneisen parameter by 3% or less in 18, and by 10 and 14% in the other two.", "The k-points can move a metal's low modes far: in our tests a denser mesh raised one by half in one metal, and made a large imaginary one real in another.", "Our tests of these vibrations against measurement had no crystal with a partly filled 4f shell in the core.", "The remaining notes are on the crystal's structure and ground state.", "Er is calculated as trivalent, with its 4f electrons held in the core, so their moment and levels are left out. Its PAW file is pslibrary's, regenerated with an added f projector that was set by agreement with VASP.", "r²SCAN puts the magnetic metals Cr, Fe and Co too low in energy beside many of their compounds, so one that has been made can seem unstable, most of all where that element is among its competing phases.", "r²SCAN can give a metal moments that are too large, or that the real one lacks, and can choose the wrong order."], "caution": "Some of these results are doubtful; see the notes after them.", "structure": {"cell": {"a": 3.46, "c": 9.474}, "sites": [["Er", "2a", 0, 0, 0], ["Fe", "4d", 0, 0.5, 0.25], ["B", "4e", 0, 0, 0.386]], "relaxed_in": "r²SCAN", "starting_structure": "a measured one from the Crystallography Open Database"}, "values": {"highest_mode_slope_cm-1_per_GPa": 3.2, "highest_mode_gruneisen_parameter": 0.92, "least_gruneisen_parameter_of_modes_from_50_cm-1": null, "modes": [{"frequency_cm-1": 156, "symmetry": "Eu", "allowed_in": "infrared", "gruneisen_parameter": 1.9, "slope_cm-1_per_GPa": 1.9, "kinetic_energy_and_motion": "Fe 56%, Er 43%"}, {"frequency_cm-1": 218, "symmetry": "A2u", "allowed_in": "infrared", "gruneisen_parameter": 1.83, "slope_cm-1_per_GPa": 2.5, "kinetic_energy_and_motion": "Fe 48%, Er 44%"}, {"frequency_cm-1": 294, "symmetry": "B1g", "allowed_in": "Raman", "gruneisen_parameter": 1.28, "slope_cm-1_per_GPa": 2.3, "kinetic_energy_and_motion": "Fe 100%"}, {"frequency_cm-1": 307, "symmetry": "A1g", "allowed_in": "Raman", "gruneisen_parameter": null, "slope_cm-1_per_GPa": null, "kinetic_energy_and_motion": "B 100%; stretches Fe–B"}, {"frequency_cm-1": 315, "symmetry": "Eg", "allowed_in": "Raman", "gruneisen_parameter": 1.03, "slope_cm-1_per_GPa": 2.0, "kinetic_energy_and_motion": "Fe 94%"}, {"frequency_cm-1": 478, "symmetry": "Eu", "allowed_in": "infrared", "gruneisen_parameter": null, "slope_cm-1_per_GPa": null, "kinetic_energy_and_motion": "B 91%; stretches Fe–B"}, {"frequency_cm-1": 542, "symmetry": "Eg", "allowed_in": "Raman", "gruneisen_parameter": 1.1, "slope_cm-1_per_GPa": 3.7, "kinetic_energy_and_motion": "B 94%; stretches Fe–B"}, {"frequency_cm-1": 556, "symmetry": "A2u", "allowed_in": "infrared", "gruneisen_parameter": 0.92, "slope_cm-1_per_GPa": 3.2, "kinetic_energy_and_motion": "B 85%, Fe 15%; stretches Fe–B"}], "bulk_modulus_GPa": 162, "percent_change_of_axes_for_1_percent_of_volume": {"a": 0.2, "c": 0.59}}, "ground_state": {"method": "r²SCAN", "program": "our DFT code", "energy_above_hull_meV_per_atom": 46, "magnetic_order_without_4f_moments": "ferromagnetic"}, "notes_on_the_results": {"notes": ["The lines at 307 and 478 cm⁻¹ move too unevenly on the two sides to have a single slope. Squeezing and stretching give Grüneisen parameters of 7.46 and 3.85 at 307 cm⁻¹; 0.94 and 0.53 at 478 cm⁻¹. Any other figure for such a line is the mean of the two sides', and counts as no value.", "If it's really a metal, free electrons largely hide the infrared lines.", "A separate calculation of its harmonic spectrum, by frozen waves, found no imaginary mode at its own wavevectors."]}, "run_times": {"this_property": ["Our DFT code, r²SCAN relaxation in a fixed cell, 7 runs (5 atoms, 1,600 k-points, spin-polarised): from 8 s (2 steps) to 15 s (3 steps) on 16 vCPUs (AMD EPYC), summing to 82 s.", "Our DFT code, r²SCAN finite-difference Γ-point phonons with their ground state, 3 runs (5 atoms, 1,600 k-points, spin-polarised): 2.1 to 3.0 min each on 16 vCPUs (Intel Xeon), summing to 8.0 min.", "Together these used 2.5 vCPU-hours."]}}